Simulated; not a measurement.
{"material": "amorphous Si₅₆Al₃₀B₁₄ oxide", "nominal_atomic_percent": {"Al": 10.79, "B": 5.04, "O": 64.03, "Si": 20.14}, "how_its_cells_were_made": "The learned potential PET-MAD-S 1.6 cooled 6 melts of about 101 atoms (starting temperature 4200 to 4500 K) at 120 K/ps, with its pressure corrected to DFT's, to 45% of their starting temperature, and then to 300 K in a few ps. VASP, in r²SCAN+rVV10 without spin, then relaxed each glass's atoms and volume at 0 K. Springs kept the hot anions from pairing. So fast a quench leaves more disorder than a real glass has, and the composition may really crystallise or unmix.", "cells": 6, "density": {"method": "The volume that VASP's r²SCAN+rVV10 gave after the learned potential's quench.", "known_error": "It was 4% from the measured density (root mean square) in 45 oxide glasses and dense films.", "g_per_cm3": 2.37}, "thermal_conductivity": {"method": "Calculated by the harmonic theory of Allen and Feldman, in r²SCAN+rVV10 without spin, by our plane-wave PAW DFT code. That relaxed each cell's atoms again at its volume, to 0.003 eV/Å, and found its force constants by perturbation theory, at 500 eV and Γ. They were interpolated to 4×4×4 wavevectors, with the long-ranged forces of the Born charges. A mode's diffusivity sums its couplings to the others by the heat flux, and we gave that sum's delta function a Gaussian's standard deviation of 1.5 meV, which is four spacings of the lower half of the modes. The modes have Bose–Einstein statistics, and the structure is frozen at every temperature. Anharmonicity, the long free paths of sound waves, any electrons' heat and a film's interfaces are left out.", "known_error": "It usually reads low, and it failed its check on films. For about 55 bulk oxide glasses at room temperature, it gave a median 0.8 of the measured value, and 0.65 to 1.1 for eight in ten. About a quarter of those were measured as diffusivities, which we multiplied by our own heat capacities. For 19 oxide and nitride films the median was 0.8 too, but that range was 0.5 to 1.6, and it predicted the changes between one laboratory's films no better than assuming none. In–Zn and In–Ga–Zn oxides read 0.45 to 0.75, and no oxide of Hf or Zr could be checked. Other temperatures are nearly unchecked, and the cold values can be much lower still, as Si₃N₄'s was at 100 K.", "numerical_tests": "In tests on three to fourteen oxide cells each, other k-points, a higher cutoff or HSE06 moved the value at 300 K by under 2%. Twice the atoms moved Al₂O₃'s by 2%, and SiO₂'s by −1 ± 8%. VASP's force constants, with our own sum, agreed within 3% in two cells.", "cautions": ["Some of these results are doubtful; see the notes after them."], "at_300_k_w_per_m_k": 0.916, "its_standard_error_over_the_cells": 0.03, "by_cell_at_300_k_w_per_m_k": {"1": 0.999, "2": 0.875, "3": 1.0, "4": 0.854, "5": 0.929, "6": 0.833}, "thermal_diffusivity_at_300_k_mm2_per_s": 0.503, "by_temperature_w_per_m_k": {"100 K": 0.447, "150 K": 0.627, "200 K": 0.754, "250 K": 0.847, "300 K": 0.916, "400 K": 1.01, "500 K": 1.07, "600 K": 1.11}, "notes_on_the_results": {"cautions": ["In cell 5, some interpolated modes away from Γ are imaginary, and are left out."]}}, "minimum_thermal_conductivity": {"method": "Cahill and Pohl's formula, for comparison, with the speeds of sound from Voigt's averages of VASP's r²SCAN+rVV10 elastic constants. For those a learned potential proposed how the ions follow a strain.", "known_error": "For about 75 oxides and nitrides, the value at 300 K was a median 1.0 times the measured one, and 0.7 to 1.6 for eight in ten. Such cells' Young's moduli average about a fifth under the measured ones, so the speeds are probably a tenth low.", "longitudinal_and_transverse_speeds_km_per_s": [6.03, 3.54], "at_300_k_w_per_m_k": 1.1, "at_high_temperature_w_per_m_k": 1.3}, "thermodynamics": {"method": "Our harmonic sums over the same r²SCAN+rVV10 modes of our DFT code, at constant volume.", "known_error": "They weren't checked against measurements. They leave out anharmonicity, expansion, the glass transition and the configurational entropy.", "heat_capacity_j_per_g_k": {"100 K": 0.273, "150 K": 0.429, "200 K": 0.562, "250 K": 0.674, "300 K": 0.768, "400 K": 0.91, "500 K": 1.01, "600 K": 1.07}, "vibrational_entropy_at_300_k_j_per_k_and_mole_of_atoms": 14.1, "zero_point_energy_mev_per_atom": 104.0}, "vibrations": {"method": "Our sums over the same harmonic r²SCAN+rVV10 modes and Allen–Feldman diffusivities of our DFT code, with the cells pooled. A participation ratio is 1 where all atoms share a mode's energy equally.", "known_error": "They weren't checked against measurements. In four cells of various glasses, VASP's wavenumbers agreed within about 5 cm⁻¹ (root mean square). So small a cell describes the lowest band poorly, and overstates a localised mode's participation ratio.", "columns": ["per cent of the modes", "their mean diffusivity in mm²/s", "per cent of the conductivity at 300 K", "their mean participation ratio at Γ", "per cent of the infrared intensity at Γ, by the Born charges of every cell"], "by_wavenumber_per_cm": {"0 to 100": [5.8, 0.893, 17.2, 0.46, 0.1], "100 to 200": [11.7, 0.715, 26.8, 0.48, 0.6], "200 to 300": [12.3, 0.581, 21.2, 0.47, 1.8], "300 to 400": [12.7, 0.443, 14.9, 0.46, 4.9], "400 to 500": [10.3, 0.337, 8.1, 0.43, 8.7], "500 to 600": [6.6, 0.3, 3.9, 0.37, 4.0], "600 to 700": [7.1, 0.308, 3.4, 0.29, 5.8], "700 to 800": [7.1, 0.255, 2.3, 0.28, 6.8], "800 to 900": [5.4, 0.144, 0.8, 0.18, 7.8], "900 to 1000": [3.2, 0.066, 0.2, 0.09, 6.0], "1000 to 1100": [6.8, 0.13, 0.5, 0.14, 24.5], "1100 to 1200": [6.6, 0.244, 0.7, 0.19, 15.5], "1200 to 1300": [1.8, 0.137, 0.1, 0.07, 2.9], "1300 to 1400": [1.0, 0.116, 0.0, 0.04, 4.3], "1400 to 1500": [1.1, 0.118, 0.0, 0.04, 4.9], "1500 to 1600": [0.3, 0.056, 0.0, 0.02, 1.0], "1600 to 1700": [0.1, 0.037, 0.0, 0.02, 0.3]}}, "dielectric_response": {"method": "Perturbation theory in r²SCAN+rVV10 by our DFT code, on a shifted 2×2×2 mesh, with the ions' part from the harmonic modes at Γ. One soft mode can dominate that part in a cell, so these are medians over every cell.", "known_error": "These weren't themselves checked against measurements. In 356 oxide cells both constants were a median 2% above those of a method in VASP, whose static constant erred by about 25% against measured oxides. That one was 1.6 to 1.8 times too high for five of nine films with much La or Zr, and only 0.4 to 0.6 of the four highest measured constants, those of Nb₂O₅, SrTa₂O₆, LaLuO₃ and a bismuth borate.", "electronic_dielectric_constant": 2.27, "static_dielectric_constant": 4.77, "mean_born_charges_e": {"Al": 2.66, "B": 2.22, "O": -1.63, "Si": 3.19}}, "run_times": ["r²SCAN+rVV10 relaxation, perturbation theory with a field and Allen–Feldman sums in our DFT code, 6 runs (100 to 103 atoms): 362 to 460 s each on 16 vCPUs (AMD EPYC)."]}